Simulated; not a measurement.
{"material": "amorphous As₂₂Sb₂₂Te₃₂Se₂₄", "nominal_atomic_percent": {"As": 22.0, "Sb": 22.0, "Se": 24.0, "Te": 32.0}, "how_its_cells_were_made": "A learned potential (a NEP) cooled 6 melts of about 100 atoms (starting temperature 1200 K) at 0.7 K/ps, under 0.3 GPa, and another, PET-MAD, annealed them. VASP, in r²SCAN+rVV10 without spin, then relaxed each glass's atoms and volume at 0 K. The melts were cooled under a load, which was chosen to bring six trial glasses near their measured densities. So fast a quench leaves more disorder than a real glass has, and the composition may really crystallise or unmix.", "cell": "Number 2 of 6. One cell's values scatter about the glass's.", "atoms_in_the_cell": {"As": 22, "Sb": 22, "Se": 24, "Te": 32}, "structure": {"method": "A learned potential's quench, last relaxed in r²SCAN+rVV10 by our DFT code.", "cubic_cell_side_angstrom": 14.761, "positions_angstrom": {"As": [[12.29, 5.32, 7.04], [12.47, 9.12, 5.43], [13.88, 13.75, 9.43], [11.54, 2.38, 0.42], [5.63, 11.76, 4.36], [1.93, 13.47, 5.52], [11.47, 3.13, 12.79], [2.77, 14.73, 8.87], [6.82, 10.2, 0.94], [10.83, 12.44, 9.56], [9.04, 2.45, 12.4], [4.35, 12.41, 0.2], [9.09, 13.98, 14.52], [13.89, 1.27, 10.47], [9.06, 14.66, 12.07], [4.31, 8.06, 3.16], [10.31, 6.57, 4.62], [4.33, 5.96, 4.56], [1.8, 4.72, 10.9], [12.36, 0.79, 12.36], [7.14, 12.24, 2.46], [12.31, 7.55, 3.54]], "Sb": [[4.36, 5.83, 8.42], [12.22, 8.58, 9.85], [1.34, 1.54, 12.91], [11.27, 1.81, 4.58], [9.95, 12.71, 5.74], [2.12, 9.66, 5.29], [0.93, 11.65, 13.5], [10.45, 7.66, 0.49], [4.6, 4.74, 12.84], [6.56, 1.7, 9.52], [1.9, 2.75, 5.02], [14.52, 6.12, 4.17], [6.82, 12.72, 9.33], [3.8, 8.31, 11.49], [11.99, 13.4, 2.51], [8.87, 8.22, 11.68], [5.44, 4.19, 1.71], [0.78, 8.08, 0.37], [13.11, 4.66, 9.52], [2.23, 0.36, 1.97], [5.14, 9.5, 7.89], [7.14, 1.94, 5.51]], "Se": [[8.47, 3.36, 10.27], [11.41, 10.57, 8.22], [0.29, 3.97, 12.63], [0.79, 4.11, 8.78], [5.77, 3.2, 7.32], [5.51, 9.95, 10.46], [14.01, 0.52, 14.12], [6.4, 7.22, 7.68], [5.77, 6.3, 11.16], [11.22, 9.27, 12.2], [6.03, 11.27, 13.72], [0.31, 1.44, 3.45], [2.75, 7.76, 9.18], [12.13, 2.24, 9.18], [13.42, 3.75, 5.6], [10.21, 8.52, 6.06], [7.33, 10.91, 7.46], [0.47, 8.75, 3.51], [11.4, 13.36, 14.7], [2.52, 9.99, 14.72], [2.65, 2.29, 0.3], [1.36, 13.19, 10.17], [6.71, 0.03, 11.9], [2.71, 6.31, 6.24]], "Te": [[13.91, 7.4, 7.11], [2.67, 4.79, 2.82], [7.49, 4.11, 3.65], [5.54, 6.96, 1.06], [10.82, 11.04, 3.55], [3.16, 11.62, 3.43], [9.57, 3.12, 6.4], [9.04, 1.64, 0.93], [4.02, 13.15, 7.18], [6.19, 9.22, 4.63], [3.21, 13.43, 12.85], [13.38, 9.96, 0.33], [8.39, 14.74, 8.12], [8.81, 6.13, 13.58], [12.21, 14.36, 6.16], [12.76, 12.29, 11.33], [14.48, 11.98, 1.88], [1.04, 9.92, 11.12], [9.19, 10.2, 14.59], [3.7, 2.82, 10.95], [0.88, 0.72, 7.21], [8.83, 11.67, 11.09], [9.2, 14.6, 3.72], [6.71, 3.18, 14.01], [8.71, 7.33, 2.66], [0.22, 7.56, 12.32], [11.37, 4.67, 1.71], [4.03, 1.08, 4.01], [14.12, 5.04, 1.44], [10.12, 6.77, 9.5], [5.89, 14.25, 1.34], [0.3, 11.57, 6.33]]}}, "density": {"method": "The volume that VASP's r²SCAN+rVV10 gave after the learned potential's quench.", "known_error": "It was about 4% under the measured density in 32 chalcogenide glasses and films.", "g_per_cm3": 5.32}, "thermal_conductivity": {"method": "Calculated by the harmonic theory of Allen and Feldman, in r²SCAN+rVV10 without spin, by our plane-wave PAW DFT code. That relaxed the cell's atoms again at its volume, to 0.003 eV/Å, and found its force constants by perturbation theory, at 300 eV and Γ. They were interpolated to 4×4×4 wavevectors. The long-ranged forces of the Born charges are left out in this cell, where the filled and empty levels at that k-point, which may be a defect's, lie within 0.5 eV, and the levels there are smeared by 0.05 eV. A mode's diffusivity sums its couplings to the others by the heat flux, and we gave that sum's delta function a Gaussian's standard deviation of 0.31 meV, which is four spacings of the lower half of the modes. The modes have Bose–Einstein statistics, and the structure is frozen at every temperature. Anharmonicity, the long free paths of sound waves, any electrons' heat and a film's interfaces are left out.", "known_error": "It usually reads low, and it failed its check on changes. For about 35 chalcogenide glasses and films at room temperature, it gave a median of about 0.75 of the measured value, and 0.6 to 1.15 for eight in ten. Most bulk selenides read about 0.7, as did Ge₂Sb₂Te₅, the best-measured film, while one laboratory's films and two Te-rich glasses mostly read high. It followed the changes among bulk Ge–Ga–Se glasses, but among like tellurides it did worse than assuming none. Other temperatures are unchecked, and many such glasses soften or crystallise below 600 K.", "at_300_k_w_per_m_k": 0.137, "along_x_y_and_z_at_300_k_w_per_m_k": [0.123, 0.137, 0.15], "by_temperature_w_per_m_k": {"100 K": 0.128, "150 K": 0.133, "200 K": 0.135, "250 K": 0.136, "300 K": 0.137, "400 K": 0.137, "500 K": 0.138, "600 K": 0.138}}, "run_times": ["r²SCAN+rVV10 relaxation, perturbation theory and Allen–Feldman sums in our DFT code (100 atoms): 2,679 s on 16 vCPUs (AMD EPYC)."]}